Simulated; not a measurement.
{"formula": "ZrTe2", "space_group": "P6_3mc", "property": "band gap", "method": {"name": "HSE06, without phonons or spin–orbit coupling, but for the values that name the coupling", "program": "dft", "known_error": "In our tests HSE06 closed several narrow gaps, of up to 0.3 eV, and an optical one of 0.75 eV. A zero can also be false where the real crystal has a lower symmetry."}, "notes": ["The calculation keeps the crystal's symmetry, so it could miss a gap that needs orbitals or charges to order, or atoms to pair."], "values": {"band_gap_eV": 0.0, "band_gap_with_spin_orbit_eV": 0.0}, "structure": {"cell": {"a": 3.99, "c": 13.759}, "sites": [["Zr", "2b", "1/3", "2/3", 0], ["Te", "2a", 0, 0, 0.1291], ["Te", "2b", "1/3", "2/3", 0.3717]], "relaxed_in": "r²SCAN+rVV10", "starting_structure": "a calculated one from the Open Quantum Materials Database"}, "ground_state": {"method": "r²SCAN+rVV10", "program": "dft", "energy_above_hull_meV_per_atom": 9, "band_gap_eV": 0.0, "band_gap_with_spin_orbit_eV": 0.0, "magnetic_order": "none"}, "notes_on_the_results": {"notes": ["The valence and conduction bands overlap, by at least 0.12 eV.", "When HSE06 is made self-consistent with spin–orbit coupling, any gap is still under 0.05 eV.", "The remaining notes are on the crystal's structure and ground state.", "The crystal lies 9 meV per atom above another structure of this formula, one from the Materials Project in space group P-3m1.", "Spin–orbit coupling takes the ground state's density of states at the Fermi level from 0.22 to 0.29 per eV per atom."]}, "run_times": {"this_property": ["HSE06 single point with band energies (6 atoms, 98 k-points, bands at 2 k-points): 41 s on 16 vCPUs (AMD EPYC).", "HSE06+SOC single point with band energies (6 atoms, 98 k-points, bands at 1 k-point): 5.0 min on 16 vCPUs (AMD EPYC).", "Together these used 90 vCPU-minutes."]}}